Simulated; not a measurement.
{"formula": "Y2Ag2Te3Se", "space_group": "Cm", "property": "piezoelectric response", "method": {"name": "r²SCAN+rVV10, from the Berry phases and stresses of strained cells, the Born charges and the vibrations at Γ, at 0 K, with the response to a field in r²SCAN", "program": "dft", "known_error": "In our tests of r²SCAN on three crystals like wurtzite, d₃₃ was 2 to 20% from the measured one, and a soft crystal's coefficients, or those whose electrons' and atoms' parts largely cancel, can be much further off."}, "notes": ["The coefficients are the independent ones of one domain, in Voigt's notation, with x along a and y in the plane of a and b. e is for a held strain, and d for a free crystal. Both change sign in the inverted crystal.", "The values leave out spin–orbit coupling.", "The remaining notes are on the crystal's structure and ground state.", "r²SCAN+rVV10 puts Cu's and Ag's filled d levels too high, so such a compound's gap is typically 0.6 to 1.1 eV too narrow, and can close."], "values": {"largest_longitudinal_e_C_per_m2": 0.3, "largest_longitudinal_d_pC_per_N": 4.4, "largest_shear_d_pC_per_N": 12.8, "size_of_hydrostatic_d_pC_per_N": 0.9, "largest_longitudinal_g_mV_m_per_N": 27.4, "largest_thickness_coupling_k2_percent": 0.6, "largest_shear_thickness_coupling_k2_percent": 1.7, "largest_clamped_film_e31f_C_per_m2": 0.51, "largest_harvesting_figure_GPa": 1.8, "e_C_per_m2": {"e11": 0.18, "e12": -0.08, "e13": -0.04, "e15": -0.02, "e24": -0.1, "e26": -0.07, "e31": 0.43, "e32": -0.53, "e33": -0.04, "e35": -0.04}, "d_pC_per_N": {"d11": 2.5, "d12": -0.6, "d13": -1.6, "d15": -0.8, "d24": -3.7, "d26": -4.1, "d31": 5.2, "d32": -7.1, "d33": 1.0, "d35": -1.3}, "elastic_constants_GPa": {"C11": 99.1, "C12": 17.0, "C13": 37.7, "C22": 93.3, "C23": 42.7, "C33": 68.6, "C44": 28.3, "C55": 26.1, "C66": 19.1, "C15": -0.1, "C25": -0.1, "C35": -0.2, "C46": -2.5}}, "structure": {"cell": {"a": 9.727, "b": 10.187, "c": 4.517, "beta": 90.65}, "sites": [["Ag", "4b", 0, 0.2469, 0], ["Y", "2a", 0.2513, 0, 0.184], ["Y", "2a", 0.7235, 0, 0.7722], ["Te", "2a", 0.9422, 0, 0.2703], ["Te", "4b", 0.2483, 0.2047, 0.6934], ["Se", "2a", 0.5408, 0, 0.2542]], "relaxed_in": "r²SCAN+rVV10", "starting_structure": "a calculated one from the Open Quantum Materials Database"}, "ground_state": {"method": "r²SCAN+rVV10", "program": "dft", "energy_above_hull_meV_per_atom": 26, "magnetic_order": "none"}, "notes_on_the_results": {"notes": ["The longitudinal e is largest in size along (x, y, z) = (0.12, 0.81, 0.58), at −0.30 C/m². Of that, −0.15 comes from the electrons with the atoms held, and −0.15 from the atoms' shifts, to which the vibration at 163 cm⁻¹ (55% Y and 43% Te, by kinetic energy) gives −0.15.", "A plate's most nearly longitudinal thickness vibration has a coupling k² of up to 0.6%, with the plate's normal along (x, y, z) = (0.16, 0.77, 0.62). Along it, the static permittivity with the cell held is 17.9, and the stiffness against stretching is 90 GPa. A shear thickness vibration's k² is up to 1.7%, with the normal along (x, y, z) = (0.63, 0.43, 0.65). Its motion is along (x, y, z) = (−0.65, 0.72, 0.26), with an e of 0.31 C/m² in size and a stiffness at zero field of 33.4 GPa. The static permittivity along that normal is 18.2.", "In a film that its substrate holds in the plane, the transverse coefficient e₃₁,f, which is the charge on its faces for a stretch in the plane, is up to 0.51 C/m² in size, with the film's normal along (x, y, z) = (0.05, 0.00, 1.00). With that normal, e₃₁,f is −0.51 C/m² for a stretch along (x, y, z) = (0.00, 1.00, 0.00), against +0.47 for one across that. Of the −0.51, −0.23 comes from the electrons with the atoms held, and −0.28 from the atoms' shifts, to which the vibration at 141 cm⁻¹ (59% Y and 33% Te, by kinetic energy) gives −0.15. The harvesting figure e₃₁,f²/ε is up to 1.8 GPa, with the normal along (x, y, z) = (0.03, 0.00, 1.00), where the film's relative permittivity is 16.8.", "In size, the largest longitudinal d is 4.4 pC/N, along (x, y, z) = (0.20, 0.83, 0.53). The largest voltage coefficient g of a plate with electrodes on its faces, which is d over the free crystal's permittivity, both along its normal, is 27.4 mV m/N, along (x, y, z) = (0.19, 0.82, 0.53). The largest shear coefficient of any cut is 12.8 pC/N in size, with the field along (x, y, z) = (0.20, 0.00, 0.98), and the shear in the plane normal to the field. The hydrostatic coefficient, which is the polarisation that an equal pressure on all sides gives, is 0.9 pC/N in size."]}, "run_times": {"this_property": ["r²SCAN+rVV10 finite-difference Γ-point phonons with their ground state (8 atoms, 120 k-points): 3.1 min on 16 vCPUs (Intel Xeon).", "r²SCAN DFPT permittivity and Born charges with their ground state (8 atoms, 120 k-points, further k-points of its own for the field's response): 53 s on 16 vCPUs (AMD EPYC).", "r²SCAN+rVV10 single point with Berry-phase polarisation, 9 runs (8 atoms, 490 k-points): 25 to 62 s each on 16 vCPUs (Intel Xeon), summing to 5.9 min.", "Together these used 2.6 vCPU-hours."]}}